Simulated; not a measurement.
{"series": "recombinative desorption, as the crystal changes (reaction: H* + H* → H₂(g); face: (001)-2×1; cover of the other sites: H; strain: that of growth on Si; at the two atoms of one dimer (Si–H and Ge–H))", "what_changes": "the crystal", "about": "These values are gathered from the members' own records, and the series may have further members that aren't given here. A pair of members is compared in the methods that have both. The methods disagree on it if two put it in opposite orders, each by more than any stated margin, and it's otherwise too close to tell if one is within that margin. Signs are counted likewise. A percentage is null where the mean size is within the margin. Agreement between methods doesn't show that they're right.", "quantities": [{"quantity": "the barrier from the lowest earlier minimum on the surface to the saddle, in eV", "methods_and_checks": ["Plane-wave PAW DFT on slabs in the DFT code, with no zero-point terms. A learned potential proposed the structures, r²SCAN+rVV10 converged them, and any other method is a single point on those. This sort of step missed our check against measurements. Against 6 measured barriers to the desorption of H₂ from Si, Ge and diamond, and of HCl and HBr from Ge, with zero-point terms added and the lowest of our mechanisms for each, r²SCAN+rVV10 was off by 0.33 eV on average (15% of their mean size), and too high in 4. On the same structures the error was 0.34 eV (15%) in HSE06-D3(BJ), 0.43 eV (19%) in rev-vdW-DF2, 0.49 eV (21%) in RPBE. Of 8 differences over 0.3 eV between those cases, r²SCAN+rVV10 had the right sign in 8, and was off by 0.63 eV (39%) on average. Most of the references rest on desorption peaks with an assumed prefactor, and are uncertain by about 15%. The largest misses, on diamond, are each for one mechanism. RPBE has no dispersion term, so can put a state that dispersion binds, as it does a large adsorbed molecule, far too high. The methods' agreement is therefore also counted without it. A value “on a cluster” is a hybrid's on the slab, corrected to the named method on a cluster that is cut from it, and so isn't independent of that hybrid's."], "members": [{"member": "Si", "note": "Its own record lists a doubt.", "r²SCAN+rVV10": 2.28, "CCSD(T) on a cluster": 2.54, "HSE06-D3(BJ)": 2.28, "rev-vdW-DF2": 2.07, "RPBE": 2.09, "ωB97M-V": 2.53}, {"member": "Si₀.₅Ge₀.₅", "note": "Its own record lists a doubt.", "r²SCAN+rVV10": 2.24, "HSE06-D3(BJ)": 2.23, "rev-vdW-DF2": 1.98, "RPBE": 2.01, "ωB97M-V on a cluster": 2.44}, {"member": "Si₀.₇₅Ge₀.₂₅", "note": "Its own record lists a doubt.", "r²SCAN+rVV10": 2.27, "CCSD(T) on a cluster": 2.53, "HSE06-D3(BJ)": 2.27, "rev-vdW-DF2": 2.05, "RPBE": 2.07, "ωB97M-V": 2.53}], "agreement": {"margin": 0.03, "all methods but CCSD(T) on a cluster and RPBE and ωB97M-V on a cluster": {"on_each_member's_sign": {"agree": 3, "disagree": 0}, "on_each_pair's_order": {"agree": 1, "disagree": 0, "too_close_to_tell": 2}}, "all methods": {"on_each_member's_sign": {"agree": 3, "disagree": 0}, "on_each_pair's_order": {"agree": 1, "disagree": 0, "too_close_to_tell": 2}}, "HSE06-D3(BJ) against r²SCAN+rVV10": {"on_each_member's_sign": {"agree": 3, "disagree": 0}, "on_each_pair's_order": {"agree": 1, "disagree": 0, "too_close_to_tell": 2}, "mean_difference": -0.00333, "mean_absolute_difference_as_percent_of_the_mean_size": 0.1, "mean_absolute_difference_in_changes_between_members_as_percent_of_their_mean_size": null}, "rev-vdW-DF2 against r²SCAN+rVV10": {"on_each_member's_sign": {"agree": 3, "disagree": 0}, "on_each_pair's_order": {"agree": 1, "disagree": 0, "too_close_to_tell": 2}, "mean_difference": -0.23, "mean_absolute_difference_as_percent_of_the_mean_size": 10.2, "mean_absolute_difference_in_changes_between_members_as_percent_of_their_mean_size": null}, "ωB97M-V against r²SCAN+rVV10": {"on_each_member's_sign": {"agree": 2, "disagree": 0}, "on_each_pair's_order": {"agree": 0, "disagree": 0, "too_close_to_tell": 1}, "mean_difference": 0.255, "mean_absolute_difference_as_percent_of_the_mean_size": 11.2, "mean_absolute_difference_in_changes_between_members_as_percent_of_their_mean_size": null}, "RPBE against r²SCAN+rVV10": {"on_each_member's_sign": {"agree": 3, "disagree": 0}, "on_each_pair's_order": {"agree": 1, "disagree": 0, "too_close_to_tell": 2}, "mean_difference": -0.207, "mean_absolute_difference_as_percent_of_the_mean_size": 9.1, "mean_absolute_difference_in_changes_between_members_as_percent_of_their_mean_size": null}, "CCSD(T) on a cluster against r²SCAN+rVV10": {"on_each_member's_sign": {"agree": 2, "disagree": 0}, "on_each_pair's_order": {"agree": 0, "disagree": 0, "too_close_to_tell": 1}, "mean_difference": 0.26, "mean_absolute_difference_as_percent_of_the_mean_size": 11.4, "mean_absolute_difference_in_changes_between_members_as_percent_of_their_mean_size": null}}}, {"quantity": "the largest rise on the whole way from the reactants to the products, any desorption included, in eV", "methods_and_checks": ["Plane-wave PAW DFT on slabs in the DFT code, with no zero-point terms. A learned potential proposed the structures, r²SCAN+rVV10 converged them, and any other method is a single point on those. This sort of step missed our check against measurements. Against 6 measured barriers to the desorption of H₂ from Si, Ge and diamond, and of HCl and HBr from Ge, with zero-point terms added and the lowest of our mechanisms for each, r²SCAN+rVV10 was off by 0.33 eV on average (15% of their mean size), and too high in 4. On the same structures the error was 0.34 eV (15%) in HSE06-D3(BJ), 0.43 eV (19%) in rev-vdW-DF2, 0.49 eV (21%) in RPBE. Of 8 differences over 0.3 eV between those cases, r²SCAN+rVV10 had the right sign in 8, and was off by 0.63 eV (39%) on average. Most of the references rest on desorption peaks with an assumed prefactor, and are uncertain by about 15%. The largest misses, on diamond, are each for one mechanism. RPBE has no dispersion term, so can put a state that dispersion binds, as it does a large adsorbed molecule, far too high. The methods' agreement is therefore also counted without it. A value “on a cluster” is a hybrid's on the slab, corrected to the named method on a cluster that is cut from it, and so isn't independent of that hybrid's."], "members": [{"member": "Si", "note": "Its own record lists a doubt.", "r²SCAN+rVV10": 2.28, "CCSD(T) on a cluster": 2.54, "HSE06-D3(BJ)": 2.28, "rev-vdW-DF2": 2.07, "RPBE": 2.09, "ωB97M-V": 2.53}, {"member": "Si₀.₅Ge₀.₅", "note": "Its own record lists a doubt.", "r²SCAN+rVV10": 2.24, "HSE06-D3(BJ)": 2.23, "rev-vdW-DF2": 1.98, "RPBE": 2.01, "ωB97M-V on a cluster": 2.44}, {"member": "Si₀.₇₅Ge₀.₂₅", "note": "Its own record lists a doubt.", "r²SCAN+rVV10": 2.27, "CCSD(T) on a cluster": 2.53, "HSE06-D3(BJ)": 2.27, "rev-vdW-DF2": 2.05, "RPBE": 2.07, "ωB97M-V": 2.53}], "agreement": {"margin": 0.03, "all methods but CCSD(T) on a cluster and RPBE and ωB97M-V on a cluster": {"on_each_member's_sign": {"agree": 3, "disagree": 0}, "on_each_pair's_order": {"agree": 1, "disagree": 0, "too_close_to_tell": 2}}, "all methods": {"on_each_member's_sign": {"agree": 3, "disagree": 0}, "on_each_pair's_order": {"agree": 1, "disagree": 0, "too_close_to_tell": 2}}, "HSE06-D3(BJ) against r²SCAN+rVV10": {"on_each_member's_sign": {"agree": 3, "disagree": 0}, "on_each_pair's_order": {"agree": 1, "disagree": 0, "too_close_to_tell": 2}, "mean_difference": -0.00333, "mean_absolute_difference_as_percent_of_the_mean_size": 0.1, "mean_absolute_difference_in_changes_between_members_as_percent_of_their_mean_size": null}, "rev-vdW-DF2 against r²SCAN+rVV10": {"on_each_member's_sign": {"agree": 3, "disagree": 0}, "on_each_pair's_order": {"agree": 1, "disagree": 0, "too_close_to_tell": 2}, "mean_difference": -0.23, "mean_absolute_difference_as_percent_of_the_mean_size": 10.2, "mean_absolute_difference_in_changes_between_members_as_percent_of_their_mean_size": null}, "ωB97M-V against r²SCAN+rVV10": {"on_each_member's_sign": {"agree": 2, "disagree": 0}, "on_each_pair's_order": {"agree": 0, "disagree": 0, "too_close_to_tell": 1}, "mean_difference": 0.255, "mean_absolute_difference_as_percent_of_the_mean_size": 11.2, "mean_absolute_difference_in_changes_between_members_as_percent_of_their_mean_size": null}, "RPBE against r²SCAN+rVV10": {"on_each_member's_sign": {"agree": 3, "disagree": 0}, "on_each_pair's_order": {"agree": 1, "disagree": 0, "too_close_to_tell": 2}, "mean_difference": -0.207, "mean_absolute_difference_as_percent_of_the_mean_size": 9.1, "mean_absolute_difference_in_changes_between_members_as_percent_of_their_mean_size": null}, "CCSD(T) on a cluster against r²SCAN+rVV10": {"on_each_member's_sign": {"agree": 2, "disagree": 0}, "on_each_pair's_order": {"agree": 0, "disagree": 0, "too_close_to_tell": 1}, "mean_difference": 0.26, "mean_absolute_difference_as_percent_of_the_mean_size": 11.4, "mean_absolute_difference_in_changes_between_members_as_percent_of_their_mean_size": null}}}, {"quantity": "the reaction energy, in eV", "methods_and_checks": ["Plane-wave PAW DFT on slabs in the DFT code, with no zero-point terms. A learned potential proposed the structures, r²SCAN+rVV10 converged them, and any other method is a single point on those. This sort of step missed our check against measurements. Against 6 measured barriers to the desorption of H₂ from Si, Ge and diamond, and of HCl and HBr from Ge, with zero-point terms added and the lowest of our mechanisms for each, r²SCAN+rVV10 was off by 0.33 eV on average (15% of their mean size), and too high in 4. On the same structures the error was 0.34 eV (15%) in HSE06-D3(BJ), 0.43 eV (19%) in rev-vdW-DF2, 0.49 eV (21%) in RPBE. Of 8 differences over 0.3 eV between those cases, r²SCAN+rVV10 had the right sign in 8, and was off by 0.63 eV (39%) on average. Most of the references rest on desorption peaks with an assumed prefactor, and are uncertain by about 15%. The largest misses, on diamond, are each for one mechanism. RPBE has no dispersion term, so can put a state that dispersion binds, as it does a large adsorbed molecule, far too high. The methods' agreement is therefore also counted without it. A value “on a cluster” is a hybrid's on the slab, corrected to the named method on a cluster that is cut from it, and so isn't independent of that hybrid's."], "members": [{"member": "Si", "note": "Its own record lists a doubt.", "r²SCAN+rVV10": 1.84, "CCSD(T) on a cluster": 1.92, "HSE06-D3(BJ)": 1.83, "rev-vdW-DF2": 1.52, "RPBE": 1.39, "ωB97M-V": 2.0}, {"member": "Si₀.₅Ge₀.₅", "note": "Its own record lists a doubt.", "r²SCAN+rVV10": 1.77, "HSE06-D3(BJ)": 1.76, "rev-vdW-DF2": 1.38, "RPBE": 1.25, "ωB97M-V on a cluster": 1.86}, {"member": "Si₀.₇₅Ge₀.₂₅", "note": "Its own record lists a doubt.", "r²SCAN+rVV10": 1.8, "CCSD(T) on a cluster": 1.88, "HSE06-D3(BJ)": 1.79, "rev-vdW-DF2": 1.46, "RPBE": 1.33, "ωB97M-V": 1.96}], "agreement": {"margin": 0.03, "all methods but CCSD(T) on a cluster and RPBE and ωB97M-V on a cluster": {"on_each_member's_sign": {"agree": 3, "disagree": 0}, "on_each_pair's_order": {"agree": 2, "disagree": 0, "too_close_to_tell": 1}}, "all methods": {"on_each_member's_sign": {"agree": 3, "disagree": 0}, "on_each_pair's_order": {"agree": 2, "disagree": 0, "too_close_to_tell": 1}}, "HSE06-D3(BJ) against r²SCAN+rVV10": {"on_each_member's_sign": {"agree": 3, "disagree": 0}, "on_each_pair's_order": {"agree": 2, "disagree": 0, "too_close_to_tell": 1}, "mean_difference": -0.01, "mean_absolute_difference_as_percent_of_the_mean_size": 0.6, "mean_absolute_difference_in_changes_between_members_as_percent_of_their_mean_size": 0.0}, "rev-vdW-DF2 against r²SCAN+rVV10": {"on_each_member's_sign": {"agree": 3, "disagree": 0}, "on_each_pair's_order": {"agree": 2, "disagree": 0, "too_close_to_tell": 1}, "mean_difference": -0.35, "mean_absolute_difference_as_percent_of_the_mean_size": 19.4, "mean_absolute_difference_in_changes_between_members_as_percent_of_their_mean_size": 100.0}, "ωB97M-V against r²SCAN+rVV10": {"on_each_member's_sign": {"agree": 2, "disagree": 0}, "on_each_pair's_order": {"agree": 1, "disagree": 0}, "mean_difference": 0.16, "mean_absolute_difference_as_percent_of_the_mean_size": 8.8, "mean_absolute_difference_in_changes_between_members_as_percent_of_their_mean_size": 0.0}, "RPBE against r²SCAN+rVV10": {"on_each_member's_sign": {"agree": 3, "disagree": 0}, "on_each_pair's_order": {"agree": 2, "disagree": 0, "too_close_to_tell": 1}, "mean_difference": -0.48, "mean_absolute_difference_as_percent_of_the_mean_size": 26.6, "mean_absolute_difference_in_changes_between_members_as_percent_of_their_mean_size": 100.0}, "CCSD(T) on a cluster against r²SCAN+rVV10": {"on_each_member's_sign": {"agree": 2, "disagree": 0}, "on_each_pair's_order": {"agree": 1, "disagree": 0}, "mean_difference": 0.08, "mean_absolute_difference_as_percent_of_the_mean_size": 4.4, "mean_absolute_difference_in_changes_between_members_as_percent_of_their_mean_size": 0.0}}}]}